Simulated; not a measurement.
{"formula": "K2HgZnF6", "space_group": "Fm-3m", "property": "electric field gradients and quadrupole couplings", "method": {"name": "r²SCAN", "program": "dft", "known_error": "In our tests on 74 crystals, 83 quadrupole couplings of various elements lay typically 10% from the measured ones, and within 25% four times in five, though small ones can be far off."}, "notes": ["The gradients are for atoms at rest. Vzz is the tensor's principal value of largest size.", "Spin–orbit coupling is left out, which can move the gradients at and beside Hg. In our tests it moved some heavy elements' by next to nothing, and Bi's in Bi₂Se₃ by over half.", "The remaining notes are on the crystal's structure and ground state.", "The gap of a halide in r²SCAN is typically 25 to 35% too narrow, by our tests."], "values": {"sites": {"K": {"Vzz_1e21_V_per_m2": 0.0}, "Hg": {"Vzz_1e21_V_per_m2": 0.0}, "Zn": {"Vzz_1e21_V_per_m2": 0.0}, "F": {"Vzz_1e21_V_per_m2": 9.95, "asymmetry": 0.0, "Vzz_axis": "along ⟨100⟩ (towards a neighbouring Zn)"}}}, "structure": {"cell": {"a": 8.548}, "sites": [["K", "8c", 0.25, 0.25, 0.25], ["Hg", "4a", 0, 0, 0], ["Zn", "4b", 0.5, 0.5, 0.5], ["F", "24e", 0.2654, 0, 0]], "relaxed_in": "r²SCAN", "starting_structure": "a calculated one from the Alexandria database"}, "ground_state": {"method": "r²SCAN", "program": "dft", "energy_above_hull_meV_per_atom": 25, "magnetic_order": "none"}, "notes_on_the_results": {"notes": ["Among the atoms of F, Vzz lies along 3 different directions.", "By Löwdin's projections, F's p orbital along the axis of Vzz holds 1.84 electrons, and the two across it 1.97 each on average. These counts move charge from anions to cations, so they compare only between sites with like neighbours, and to about 0.03 electron. In our tests an imbalance of under 0.2 electron followed the gradient poorly."]}, "run_times": {"this_property": ["r²SCAN single point with electric field gradients (10 atoms, 6×6×6 k-mesh): 8 s on 4 vCPUs (Intel Xeon).", "r²SCAN single point (10 atoms, 6×6×6 k-mesh): 11 s on 4 vCPUs (Intel Xeon).", "Together these used 76 vCPU-seconds."]}}